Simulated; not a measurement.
{"formula": "Sc2Nb4In3C3", "space_group": "C2/c", "property": "plasma frequency and Fermi velocity", "method": {"name": "r²SCAN", "program": "The DFT code and BoltzTraP2 26.3.1", "known_error": "In our tests on 28 metals, its plasma frequencies missed the measured ones by 13% in the median and were mostly too high, most of all in the magnets Fe and FeSn, at 1.7 and 2.6 times the measured."}, "notes": ["BoltzTraP2 interpolated the bands from 2913 irreducible k-points. The sums over the Fermi surface are at 300 K, without spin–orbit coupling. The plasma frequency is Drude's, unscreened. All electrons are taken to have one mean free path λ, which isn't calculated. Correlations that make electrons heavier are left out."], "structure": {"cell": {"a": 9.745, "b": 5.628, "c": 14.828, "beta": 102.77}, "sites": [["Sc", "8f", 0.0488, 0.0795, 0.9102], ["Nb", "8f", 0.1093, 0.4083, 0.0775], ["Nb", "8f", 0.228, 0.421, 0.4226], ["In", "4e", 0, 0.559, 0.25], ["In", "8f", 0.1798, 0.0964, 0.252], ["C", "4c", 0.25, 0.25, 0], ["C", "8f", 0.0857, 0.2568, 0.5]], "relaxed_in": "r²SCAN", "starting_structure": "a calculated one from the Open Quantum Materials Database"}, "values": {"plasma_frequency_eV": 2.27, "rms_fermi_velocity_1e5_m_per_s": 2.68, "resistivity_times_mean_free_path_1e-16_ohm_m2": 27.9, "lowest_plasma_frequency_eV": 1.81, "highest_plasma_frequency_eV": 2.54, "resistivity_times_mean_free_path_along_best_axis_1e-16_ohm_m2": 22.9, "resistivity_times_mean_free_path_along_worst_axis_1e-16_ohm_m2": 42.0}, "ground_state": {"method": "r²SCAN", "program": "dft", "energy_above_hull_meV_per_atom": 0, "magnetic_order": "none"}, "notes_on_the_results": {"notes": ["The plasma frequency is 2.54 eV at 3° from a, 2.39 along b and 1.81 at 3° from the normal to the ab plane, with a root mean square of 2.27. On their own k-mesh, these sums have 0.45 states per eV and atom at the Fermi level.", "The resistivity times λ is 22.9 × 10⁻¹⁶ Ω m² at 3° from a, 25.0 along b and 42.0 at 3° from the normal to the ab plane, with a harmonic mean of 27.9."]}, "run_times": {"this_property": ["r²SCAN single point with band energies, 12 runs (24 atoms, 120 k-points): from 26 s (bands at 164 k-points) to 4.4 min (bands at 971 k-points) on 16 vCPUs, summing to 22 min.", "BoltzTraP2, band interpolation and Boltzmann transport, 5 runs (24 atoms, 9 bands): from 2 s (57 irreducible k-points) to 38 s (2,913 irreducible k-points) on 4 vCPUs (Intel Xeon), summing to 51 s.", "Together these used 5.9 vCPU-hours."]}}